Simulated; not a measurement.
{"formula": "Sc2Rh3Si", "space_group": "R-3m", "property": "orbital make-up of the electronic states", "method": {"name": "r²SCAN, with Löwdin's projections of the states", "program": "our DFT code", "known_error": "In our tests on 61 crystals, our DFT code and VASP agreed within 0.05 eV on a centre and 1 point on a share nine times in ten, but another choice of orbitals often changes a share by 10 to 60% of itself, and typically moves a centre by 0.1 eV, or by 0.3 for an early metal's d and 0.7 for a metal's p."}, "notes": ["Our DFT code projects the states on free atoms' orbitals, made orthogonal by Löwdin's method, and our own script averages over energy, so counts and shares are approximate.", "A shell's centre is the mean energy of the middle 80% of its filled states, over all its element's atoms, and its marks are the means around their 10% and 90% points. Its count includes its share of the bonds, so a formally empty shell has one too.", "Energies are from the Fermi level, and states are counted down to −12 eV, or −17 for Sc 3d and Si 3p. A shell may have gaps between its marks, so its centre is a mean and needn't be a level. Weight in a distant band can pull a mark far out, and the centre too.", "Densities of states are of both spins, and are converged to about 5%, except beside narrow peaks and in dips. Those at the Fermi level are averaged over about 0.1 eV, so beside a steep edge they take in its tail.", "The rest of the states lies in shells that aren't named, such as most elements' outer s, or in no orbital, as between the atoms. Most metals' empty p shells aren't projected on, so their neighbours' counts and shares take in part of that weight.", "The d shell of Sc is wide enough to take in part of the neighbours' states, so its weight in the filled states and at the Fermi level can be too high."], "structure": {"cell": {"a": 5.397, "c": 11.203}, "sites": [["Sc", "6c", 0, 0, 0.37], ["Rh", "9d", 0.5, 0, 0.5], ["Si", "3a", 0, 0, 0]], "relaxed_in": "r²SCAN", "starting_structure": "a calculated one from the Alexandria database"}, "values": {"filled_shells": {"Sc 3d": {"electrons_per_atom": 1.7, "centre_eV": -2.41, "lower_mark_eV": -4.8, "upper_mark_eV": -0.4}, "Rh 4d": {"electrons_per_atom": 8.4, "centre_eV": -2.91, "lower_mark_eV": -4.9, "upper_mark_eV": -1.1}, "Si 3p": {"electrons_per_atom": 2.9, "centre_eV": -4.16, "lower_mark_eV": -5.9, "upper_mark_eV": -1.1}}, "states_at_the_fermi_level_per_eV_per_atom": 0.61, "mean_states_per_eV_per_atom_in_ranges_from_the_fermi_level": {"−1.5 to 0 eV": 0.75, "−0.3 to 0 eV": 0.53, "0 to 0.3 eV": 0.54, "0 to 1.5 eV": 0.77}, "shares_at_the_fermi_level_percent": {"Rh 4d": 37, "Sc 3d": 30, "Si 3p": 13, "the rest": 21}, "states_at_the_fermi_level_per_eV_per_atom_of_its_element": {"Sc 3d": 0.54, "Rh 4d": 0.44, "Si 3p": 0.46}}, "ground_state": {"method": "r²SCAN", "program": "our DFT code", "energy_above_hull_meV_per_atom": 49, "magnetic_order": "none"}, "notes_on_the_results": {"notes": ["Within 1.5 eV of the Fermi level the density of states, per eV and atom and averaged over about 0.1 eV, is highest (1.45) at +1.15 eV. Within 1.5 eV of the Fermi level it is lowest (0.34) at +0.45 eV."]}, "run_times": {"this_property": ["Our DFT code, r²SCAN single point with density of states (6 atoms, 8×8×8 k-mesh, 15×15×15 k-mesh for the density of states): 32 s on 4 vCPUs (Intel Xeon)."]}}